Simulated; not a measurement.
{"formula": "NaAg2AuCl8", "space_group": "P2/m", "property": "orbital make-up of the electronic states", "method": {"name": "r²SCAN+rVV10, with Löwdin's projections of the states", "program": "our DFT code", "known_error": "In our tests on 61 crystals, our DFT code and VASP agreed within 0.05 eV on a centre and 1 point on a share nine times in ten, but another choice of orbitals often changes a share by 10 to 60% of itself, and typically moves a centre by 0.1 eV, or by 0.3 for an early metal's d and 0.7 for a metal's p."}, "notes": ["Our DFT code projects the states on free atoms' orbitals, made orthogonal by Löwdin's method, and our own script averages over energy, so counts and shares are approximate.", "A shell's centre is the mean energy of the middle 80% of its filled states, over all its element's atoms, and its marks are the means around their 10% and 90% points. Its count includes its share of the bonds, so a formally empty shell has one too.", "Energies are from the valence-band top, and states are counted down to −12 eV, or −17 for Cl 3p. A shell may have gaps between its marks, so its centre is a mean and needn't be a level. Weight in a distant band can pull a mark far out, and the centre too.", "The shares of the highest filled and the lowest empty state are means over any states that are degenerate with them. Those within 0.3 eV can differ, since a flatter band nearby can outweigh that state.", "The rest of the states lies in shells that aren't named, such as most elements' outer s, or in no orbital, as between the atoms. Most metals' empty p shells aren't projected on, so their neighbours' counts and shares take in part of that weight.", "These states are calculated without spin–orbit coupling, which would split Au 5d.", "The remaining notes are on the crystal's structure and ground state.", "Without a U, the gap in r²SCAN+rVV10 of a compound with moments on an open d shell can be several times too narrow.", "r²SCAN+rVV10 can choose the wrong magnetic order, or give one to a crystal that really has none."], "caution": "The crystal's structure or ground state is in some doubt; see the notes after the results.", "structure": {"cell": {"a": 6.005, "b": 7.329, "c": 6.901, "beta": 91.05}, "sites": [["Na", "1a", 0, 0, 0], ["Ag", "2l", 0.5, 0.253, 0.5], ["Au", "1b", 0, 0.5, 0], ["Cl", "2m", 0.279, 0, 0.6379], ["Cl", "2n", 0.2673, 0.5, 0.6231], ["Cl", "4o", 0.2367, 0.2803, 0.1286]], "relaxed_in": "r²SCAN+rVV10", "starting_structure": "a calculated one from the Alexandria database"}, "values": {"filled_shells": {"Ag 4d": {"electrons_per_atom": 9.5, "centre_eV": -3.16, "lower_mark_eV": -4.7, "upper_mark_eV": -1.2}, "Au 5d": {"electrons_per_atom": 9.0, "centre_eV": -4.01, "lower_mark_eV": -5.8, "upper_mark_eV": -1.2}, "Cl 3p": {"electrons_per_atom": 5.4, "centre_eV": -2.23, "lower_mark_eV": -4.7, "upper_mark_eV": -0.7}}, "shares_within_0.3_eV_of_the_valence_band_top_percent": {"Cl 3p": 68, "Ag 4d": 28, "Au 5d": 2, "the rest": 2}, "shares_within_0.3_eV_of_the_conduction_band_bottom_percent": {"Cl 3p": 62, "Ag 4d": 35, "Au 5d": 1, "the rest": 2}, "shares_of_the_highest_filled_state_percent": {"Cl 3p": 69, "Ag 4d": 28, "Au 5d": 1, "the rest": 2}, "shares_of_the_lowest_empty_state_percent": {"Cl 3p": 60, "Ag 4d": 35, "Au 5d": 3, "the rest": 2}}, "ground_state": {"method": "r²SCAN+rVV10", "program": "our DFT code", "energy_above_hull_meV_per_atom": 32, "magnetic_order": "antiferromagnetic"}, "notes_on_the_results": {"notes": ["The remaining notes are on the crystal's structure and ground state.", "The crystal's strongest bonds, judged by their lengths, formed layers before its relaxation, and now form a three-dimensional network."]}, "run_times": {"this_property": ["Our DFT code, r²SCAN+rVV10 single point with density of states (24 atoms, 45 k-points, 324-point k-mesh for the density of states, spin-polarised): 1.9 min on 16 vCPUs (Intel Xeon)."]}}